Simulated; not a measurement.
{"formula": "LiY(CO3)2", "space_group": "C2/c", "property": "refractive index and optical absorption", "method": {"name": "r²SCAN by independent particles, moved to HSE06's gap, without excitons, local fields, phonons or spin–orbit coupling", "program": "dft", "known_error": "In our tests on 54 crystals with direct gaps over 1.2 eV, it missed the refractive index measured below the gap by 3% on average, while Abbe numbers were about a quarter too high, and absorption near the edge was often only half the measured."}, "notes": ["Local fields, which are strong in a molecule or a molecular ion, would lower the index most along its bonds, and can halve the birefringence, though they hardly changed a carbonate's.", "The onsets share the error of HSE06's gap. In our tests on 19 crystals other than halides to which it gave over 6 eV, HSE06 missed the measured gap, mostly an edge of absorption, by 0.65 eV on average, and was usually too narrow.", "Coordinates of k are in the reciprocal axes of the conventional cell.", "The remaining notes are on the crystal's structure and ground state.", "The gap in r²SCAN is typically 20 to 30% too narrow, by our tests."], "values": {"refractive_index_at_long_wavelengths": 1.71, "electronic_permittivity": 2.92, "refractive_index_at_589_nm": 1.73, "refractive_index_at_589_nm_by_polarisation": {"at 10° from c": 1.62, "along b": 1.76, "nearly perpendicular to the bc plane": 1.79}, "birefringence_at_long_wavelengths": 0.157, "birefringence_at_589_nm": 0.163, "abbe_number": 60, "onset_of_direct_absorption_at_1_per_μm_eV": 7.09, "onset_above_band_gap_eV": 0.31, "onset_of_direct_absorption_at_10_per_μm_eV": 7.66, "direct_absorption_at_589_nm_per_μm": 0, "efficiency_of_an_ideal_solar_cell_0.5_μm_thick_by_direct_absorption_percent": 0.0}, "structure": {"cell": {"a": 9.701, "b": 7.593, "c": 6.697, "beta": 123.93}, "sites": [["Li", "4e", 0, 0.2461, 0.25], ["Y", "4e", 0, 0.8045, 0.25], ["C", "8f", 0.2288, 0.449, 0.6296], ["O", "8f", 0.1184, 0.3306, 0.5627], ["O", "8f", 0.1193, 0.0746, 0.1902], ["O", "8f", 0.1987, 0.4049, 0.0182]], "relaxed_in": "r²SCAN", "starting_structure": "a guess, made by putting other elements into another crystal's structure, and relaxing or resizing it with learned potentials"}, "ground_state": {"method": "r²SCAN", "program": "dft", "energy_above_hull_meV_per_atom": 0, "magnetic_order": "none"}, "notes_on_the_results": {"notes": ["Every transition is moved up by 1.30 eV, which makes the least direct gap 7.07 eV, as in HSE06. The band gap in HSE06 is 6.78 eV, and without phonons nothing is absorbed between the two.", "The transition across r²SCAN's least direct gap, at a point near k = (0.59, 0, −0.24), is weak: its Kane energy 2|p|²/m is 0.05 eV, as a mean over polarisations. The first transition at that point whose mean Kane energy is 1 eV or more lies 0.95 eV higher.", "The polarisations' onsets lie close together: their spread, from where one reaches 1 per μm to where all do, is 0.08 eV.", "Up to 14 eV, the mean ε₂, smoothed by 0.1 eV, has a peak of 5.3 at 9.0 eV."]}, "run_times": {"this_property": ["HSE06 single point with band energies (20 atoms, 3×3×3 k-mesh, bands at 7 k-points): 14 s on 16 vCPUs (Intel Xeon).", "r²SCAN single point with independent-particle optics (20 atoms, 80 k-points, 121 bands, k·p interpolation between the k-points): 32 s on 4 vCPUs (AMD EPYC).", "r²SCAN single point with independent-particle optics (20 atoms, 80 k-points, 1 k-point for the optics, 46 empty bands): 13 s on 4 vCPUs (AMD EPYC).", "Together these used 6.7 vCPU-minutes."]}}